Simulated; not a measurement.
{"formula": "WPd6Ga", "space_group": "P4/mmm", "property": "electric field gradients and quadrupole couplings", "method": {"name": "r²SCAN", "program": "our DFT code", "known_error": "In our tests on 74 crystals, none a known magnet or with a U, 83 quadrupole couplings lay typically 10% from the measured ones, but small ones can be far off, and in four salts with nearly degenerate d orbitals Fe's Mössbauer splittings were mostly 1.6 to 3 times too large."}, "notes": ["The gradients are for atoms at rest. Vzz is the tensor's principal value of largest size. A coupling is the size of eQVzz/h, for the isotope's tabulated quadrupole moment Q (Stone, IAEA, INDC(NDS)-0833, 2021). A site's number counts its element's sites in the structure's order.", "Spin–orbit coupling is left out, which can move the gradients at and beside W. In our tests it moved some heavy elements' by next to nothing, and Bi's in Bi₂Se₃ by over half.", "We haven't compared a gradient at W with measurement, so the known error doesn't cover it.", "The gradients are those of the magnetic state, whose order, uneven filling of the orbitals or slight distortion can give a site a gradient or an asymmetry that the structure's symmetry forbids. Where it makes a site's atoms differ, the largest is given. An NQR line leaves out the hyperfine field of that order, which would split it."], "caution": "Some of these results are doubtful; see the notes after them.", "values": {"sites": {"W": {"Vzz_1e21_V_per_m2": 2.46, "asymmetry": 0.0}, "Pd1": {"Vzz_1e21_V_per_m2": -6.4, "asymmetry": 0.0, "isotope": "105Pd", "quadrupole_coupling_size_MHz": 102, "highest_NQR_line_MHz": 30.6}, "Pd2": {"Vzz_1e21_V_per_m2": -7.83, "asymmetry": 0.0, "isotope": "105Pd", "quadrupole_coupling_size_MHz": 125, "highest_NQR_line_MHz": 37.5}, "Pd3": {"Vzz_1e21_V_per_m2": -8.33, "asymmetry": 0.17, "isotope": "105Pd", "quadrupole_coupling_size_MHz": 133, "highest_NQR_line_MHz": 39.6}, "Ga": {"Vzz_1e21_V_per_m2": 0.35, "asymmetry": 0.0, "Vzz_axis": "along c", "isotope": "69Ga", "quadrupole_coupling_size_MHz": 1.46, "highest_NQR_line_MHz": 0.73}}}, "structure": {"cell": {"a": 3.886, "c": 7.825}, "sites": [["W", "1a", 0, 0, 0], ["Pd", "1c", 0.5, 0.5, 0], ["Pd", "1d", 0.5, 0.5, 0.5], ["Pd", "4i", 0, 0.5, 0.2444], ["Ga", "1b", 0, 0, 0.5]], "relaxed_in": "r²SCAN", "starting_structure": "a calculated one from the Alexandria database"}, "ground_state": {"method": "r²SCAN", "program": "our DFT code", "energy_above_hull_meV_per_atom": 69, "magnetic_order": "ferromagnetic", "kind_of_order_is_decided_in_this_method": false}, "notes_on_the_results": {"notes": ["By Löwdin's projections, Ga's p orbital along the axis of Vzz holds 0.75 electrons, and the two across it 0.71 each on average. These counts move charge from anions to cations, so they compare only between sites with like neighbours, and to about 0.03 electron. In our tests an imbalance of under 0.2 electron followed the gradient poorly.", "The gradient at Pd1, Pd2 and Pd3 is what is left of large parts that cancel. In our repeats of gradients over 0.3 × 10²¹ V/m² that passed our other checks, our DFT code's and VASP's sizes differed by over a quarter at 3 of 36 sites of Pd and 12 of 55 of Pt.", "At W, Pd1, Pd2 and Pd3, a coarser mesh of k-points may change the gradient by up to a quarter, or by 0.04 × 10²¹ V/m² where it is small.", "The remaining notes are on the crystal's structure and ground state.", "The magnetic order is undecided, since the lowest states are too close to rank with confidence. DFT often gives a metal weak moments that the real one lacks, so this one's may not be real.", "The moments vanish in a run with spin–orbit coupling, so the magnetic order that is given may exist only without it."]}, "run_times": {"this_property": ["Our DFT code, r²SCAN single point with electric field gradients, 2 runs (8 atoms, spin-polarised): 41 s (1,536 k-points) and 72 s (3,388 k-points) on 16 vCPUs (AMD EPYC).", "Our DFT code, r²SCAN single point (8 atoms, 784 k-points, spin-polarised): 88 s on 4 vCPUs (AMD EPYC).", "Together these used 36 vCPU-minutes."]}}